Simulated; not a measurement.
{"formula": "Cs2CeScSe4", "space_group": "P-3m1", "property": "orbital make-up of the electronic states", "method": {"name": "r²SCAN+rVV10, with Löwdin's projections of the states", "program": "our DFT code", "known_error": "In our tests on 61 crystals, our DFT code and VASP agreed within 0.05 eV on a centre and 1 point on a share nine times in ten, but another choice of orbitals often changes a share by 10 to 60% of itself, and typically moves a centre by 0.1 eV, or by 0.3 for an early metal's d and 0.7 for a metal's p."}, "notes": ["Our DFT code projects the states on free atoms' orbitals, made orthogonal by Löwdin's method, and our own script averages over energy, so counts and shares are approximate.", "A shell's centre is the mean energy of the middle 80% of its filled states, over all its element's atoms, and its marks are the means around their 10% and 90% points. Its count includes its share of the bonds, so a formally empty shell has one too.", "Energies are from the valence-band top, and states are counted down to −12 eV, or −17 for Cs 5p, Ce 5d, Sc 3d and Se 4p. A shell may have gaps between its marks, so its centre is a mean and needn't be a level. Weight in a distant band can pull a mark far out, and the centre too.", "The shares of the highest filled and the lowest empty state are means over any states that are degenerate with them. Those within 0.3 eV can differ, since a flatter band nearby can outweigh that state.", "The rest of the states lies in shells that aren't named, such as most elements' outer s, or in no orbital, as between the atoms. Most metals' empty p shells aren't projected on, so their neighbours' counts and shares take in part of that weight.", "The empty d shell of Cs isn't projected on, so the other atoms' shares take in part of that weight.", "The d shells of Ce and Sc are wide enough to take in part of the neighbours' states, so their weight in the filled states can be too high.", "These states are calculated without spin–orbit coupling, which would split Ce 4f, Cs 5p and Se 4p.", "The remaining notes are on the crystal's structure and ground state.", "r²SCAN leaves the 4f electron of trivalent Ce at the Fermi level, which can make an insulator a metal. A partly filled 4f shell has several states in r²SCAN, and a calculation can end in one that is up to 0.1 eV per atom above the lowest.", "Beside the open 4f shell of trivalent Ce, Eu or Yb, the gap in r²SCAN+rVV10 usually opens at the 4f levels, and was 4 to 8 times too narrow in our tests on five oxides.", "r²SCAN+rVV10 can choose the wrong magnetic order, or give one to a crystal that really has none."], "caution": "The crystal's structure or ground state is in some doubt; see the notes after the results.", "structure": {"cell": {"a": 4.206, "c": 16.564}, "sites": [["Cs", "2d", "1/3", "2/3", 0.2586], ["Ce", "1a", 0, 0, 0], ["Sc", "1b", 0, 0, 0.5], ["Se", "2d", "1/3", "2/3", 0.5842], ["Se", "2d", "1/3", "2/3", 0.8981]], "relaxed_in": "r²SCAN+rVV10", "starting_structure": "a calculated one from the Open Quantum Materials Database"}, "values": {"filled_shells": {"Cs 5p": {"electrons_per_atom": 6.0, "centre_eV": -9.75, "lower_mark_eV": -10.3, "upper_mark_eV": -9.5}, "Ce 5d": {"electrons_per_atom": 1.8, "centre_eV": null, "lower_mark_eV": null, "upper_mark_eV": -2.5}, "Ce 4f": {"electrons_per_atom": 1.2, "centre_eV": -0.3, "lower_mark_eV": -2.3, "upper_mark_eV": 0.0}, "Sc 3d": {"electrons_per_atom": 1.5, "centre_eV": null, "lower_mark_eV": null, "upper_mark_eV": -2.3}, "Se 4p": {"electrons_per_atom": 4.9, "centre_eV": -2.93, "lower_mark_eV": -4.1, "upper_mark_eV": -2.0}}, "shares_within_0.3_eV_of_the_valence_band_top_percent": {"Ce 4f": 98, "Ce 5d": 1}, "shares_within_0.3_eV_of_the_conduction_band_bottom_percent": {"Sc 3d": 64, "Ce 5d": 10, "Se 4p": 5, "Ce 4f": 3, "the rest": 18}, "shares_of_the_highest_filled_state_percent": {"Ce 4f": 100}, "shares_of_the_lowest_empty_state_percent": {"Sc 3d": 47, "Ce 5d": 26, "Se 4p": 4, "the rest": 23}, "other_spins_edge_below_the_valence_band_top_eV": 1.52, "other_spins_edge_above_the_conduction_band_bottom_eV": 0.04, "top_and_bottom_have_opposite_spins": false}, "ground_state": {"method": "r²SCAN+rVV10", "program": "our DFT code", "energy_above_hull_meV_per_atom": 31, "magnetic_order": "ferromagnetic", "kind_of_order_is_decided_in_this_method": false}, "notes_on_the_results": {"notes": ["Part of Ce 5d lies far down, among the s bands, which pull its lower mark down to −11.9 eV, and can pull its centre too, which comes out at −3.91 eV, so neither is given as a value.", "Part of Sc 3d lies far down, among the s bands, which pull its lower mark down to −8.7 eV, and can pull its centre too, which comes out at −3.21 eV, so neither is given as a value.", "The highest energy at which Cs 5p holds most of the states is −9.39 eV, and the next band begins 4.65 eV above that.", "The remaining notes are on the crystal's structure and ground state.", "The magnetic order is undecided, since the lowest states are too close to rank with confidence.", "The magnetic order is in doubt, since the runs that ranked the orders may have filled the orbitals differently."]}, "run_times": {"this_property": ["Our DFT code, r²SCAN+rVV10 single point with density of states, 2 runs (8 atoms, 900-point k-mesh for the density of states, spin-polarised): 62 s (363 k-points) and 67 s (192 k-points) on 16 vCPUs (Intel Xeon)."]}}